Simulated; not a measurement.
{"series": "The ions of TiCl(NMe2)ₙ, in the gas", "what_changes": "the number of NMe2 ligands, n", "about": "These values are gathered from the members' own records, and the series may have further members that aren't given here. A pair of members is compared in the methods that have both. The methods disagree on it if two put it in opposite orders, each by more than any stated margin, and it's otherwise too close to tell if one is within that margin. Signs are counted likewise. A percentage is null where the mean size is within the margin. Agreement between methods doesn't show that they're right.", "quantities": [{"quantity": "the vertical ionisation energy, in eV", "methods_and_checks": ["Single points in PySCF, in a triple-zeta basis with diffuse functions (quadruple zeta for CCSD(T)), on ωB97X-D3(BJ) structures, with a shared spin–orbit shift and, unless the value is vertical, zero-point energy. A member may never have been made. The check that follows covers only the members that are marked as within it. On 24 measured vertical ionisation energies of transition metals' compounds (d⁰ and d¹⁰ halides and oxides, metallocenes and two carbonyls), ωB97M-V is off by a mean of 0.22 eV (2.3%), which passes the limit of 5% that was set beforehand, as do its trends."], "members": [{"member": "TiCl", "note": "It's within the check.", "ωB97M-V": 6.96, "PBE0-D3(BJ)": 7.12, "r²SCAN-D4": 7.24, "B2GP-PLYP-D3(BJ)": 7.0, "CCSD(T)": 7.05}, {"member": "TiCl(NMe2)", "ωB97M-V": 6.86, "PBE0-D3(BJ)": 6.84, "r²SCAN-D4": 6.82, "B2GP-PLYP-D3(BJ)": 6.81, "CCSD(T)": 6.83}, {"member": "TiCl(NMe2)2", "ωB97M-V": 6.86, "PBE0-D3(BJ)": 6.66, "r²SCAN-D4": 6.39, "B2GP-PLYP-D3(BJ)": 6.31}], "agreement": {"margin": 0.05, "all methods": {"on_each_member's_sign": {"agree": 3, "disagree": 0}, "on_each_pair's_order": {"agree": 2, "disagree": 0, "too_close_to_tell": 1}}, "PBE0-D3(BJ) against ωB97M-V": {"on_each_member's_sign": {"agree": 3, "disagree": 0}, "on_each_pair's_order": {"agree": 2, "disagree": 0, "too_close_to_tell": 1}, "mean_difference": -0.02, "mean_absolute_difference_as_percent_of_the_mean_size": 1.8, "mean_absolute_difference_in_changes_between_members_as_percent_of_their_mean_size": 360.0}, "r²SCAN-D4 against ωB97M-V": {"on_each_member's_sign": {"agree": 3, "disagree": 0}, "on_each_pair's_order": {"agree": 2, "disagree": 0, "too_close_to_tell": 1}, "mean_difference": -0.0767, "mean_absolute_difference_as_percent_of_the_mean_size": 3.8, "mean_absolute_difference_in_changes_between_members_as_percent_of_their_mean_size": 750.0}, "B2GP-PLYP-D3(BJ) against ωB97M-V": {"on_each_member's_sign": {"agree": 3, "disagree": 0}, "on_each_pair's_order": {"agree": 2, "disagree": 0, "too_close_to_tell": 1}, "mean_difference": -0.187, "mean_absolute_difference_as_percent_of_the_mean_size": 3.1, "mean_absolute_difference_in_changes_between_members_as_percent_of_their_mean_size": 590.0}, "CCSD(T) against ωB97M-V": {"on_each_member's_sign": {"agree": 2, "disagree": 0}, "on_each_pair's_order": {"agree": 1, "disagree": 0}, "mean_difference": 0.03, "mean_absolute_difference_as_percent_of_the_mean_size": 0.9, "mean_absolute_difference_in_changes_between_members_as_percent_of_their_mean_size": 120.0}}}, {"quantity": "the adiabatic ionisation energy, in eV", "methods_and_checks": ["Single points in PySCF, in a triple-zeta basis with diffuse functions (quadruple zeta for CCSD(T)), on ωB97X-D3(BJ) structures, with a shared spin–orbit shift and, unless the value is vertical, zero-point energy. A member may never have been made. Each ion has the lowest form that any start reached. Other isomers weren't searched for, and may lie lower. The check that follows covers only the members that are marked as within it. On 23 measured adiabatic ionisation energies of transition metals' compounds (small oxides, carbonyls, Cp compounds and three monofluorides), ωB97M-V is off by a mean of 0.22 eV (2.9%), which passes the limit of 5% that was set beforehand, as do its trends."], "members": [{"member": "TiCl", "ωB97M-V": 6.91, "PBE0-D3(BJ)": 7.06, "r²SCAN-D4": 7.18, "B2GP-PLYP-D3(BJ)": 6.96, "CCSD(T)": 7.0}, {"member": "TiCl(NMe2)", "ωB97M-V": 6.69, "PBE0-D3(BJ)": 6.68, "r²SCAN-D4": 6.66, "B2GP-PLYP-D3(BJ)": 6.6, "CCSD(T)": 6.66}, {"member": "TiCl(NMe2)2", "ωB97M-V": 6.67, "PBE0-D3(BJ)": 6.51, "r²SCAN-D4": 6.29, "B2GP-PLYP-D3(BJ)": 6.21}], "agreement": {"margin": 0.05, "all methods": {"on_each_member's_sign": {"agree": 3, "disagree": 0}, "on_each_pair's_order": {"agree": 2, "disagree": 0, "too_close_to_tell": 1}}, "PBE0-D3(BJ) against ωB97M-V": {"on_each_member's_sign": {"agree": 3, "disagree": 0}, "on_each_pair's_order": {"agree": 2, "disagree": 0, "too_close_to_tell": 1}, "mean_difference": -0.00667, "mean_absolute_difference_as_percent_of_the_mean_size": 1.6, "mean_absolute_difference_in_changes_between_members_as_percent_of_their_mean_size": 129.2}, "r²SCAN-D4 against ωB97M-V": {"on_each_member's_sign": {"agree": 3, "disagree": 0}, "on_each_pair's_order": {"agree": 2, "disagree": 0, "too_close_to_tell": 1}, "mean_difference": -0.0467, "mean_absolute_difference_as_percent_of_the_mean_size": 3.4, "mean_absolute_difference_in_changes_between_members_as_percent_of_their_mean_size": 270.8}, "B2GP-PLYP-D3(BJ) against ωB97M-V": {"on_each_member's_sign": {"agree": 3, "disagree": 0}, "on_each_pair's_order": {"agree": 2, "disagree": 0, "too_close_to_tell": 1}, "mean_difference": -0.167, "mean_absolute_difference_as_percent_of_the_mean_size": 3.0, "mean_absolute_difference_in_changes_between_members_as_percent_of_their_mean_size": 212.5}, "CCSD(T) against ωB97M-V": {"on_each_member's_sign": {"agree": 2, "disagree": 0}, "on_each_pair's_order": {"agree": 1, "disagree": 0}, "mean_difference": 0.03, "mean_absolute_difference_as_percent_of_the_mean_size": 0.9, "mean_absolute_difference_in_changes_between_members_as_percent_of_their_mean_size": 54.5}}}, {"quantity": "the adiabatic electron affinity, in eV", "methods_and_checks": ["Single points in PySCF, in a triple-zeta basis with diffuse functions (quadruple zeta for CCSD(T)), on ωB97X-D3(BJ) structures, with a shared spin–orbit shift and, unless the value is vertical, zero-point energy. A member may never have been made. Each ion has the lowest form that any start reached. Other isomers weren't searched for, and may lie lower. The check that follows covers only the members that are marked as within it. On 36 measured adiabatic electron affinities of transition metals' compounds (mostly oxides and carbonyls, with only two halides), ωB97M-V is off by a mean of 0.20 eV (9.8%), which passes the limit of 12% that was set beforehand, as do its trends."], "members": [{"member": "TiCl", "ωB97M-V": 1.16, "PBE0-D3(BJ)": 0.98, "r²SCAN-D4": 0.88, "B2GP-PLYP-D3(BJ)": 1.13, "CCSD(T)": 1.29}, {"member": "TiCl(NMe2)", "note": "The methods disagree on the spin of TiCl(NMe2)⁻: the quartet is lower in r²SCAN-D4, by up to 0.03 eV. The relaxed TiCl(NMe2)⁻ is taken as the doublet in every method. In the reference determinant of CCSD(T), TiCl(NMe2)⁻ is a mixture of spins (⟨S²⟩ is 1.13, against 0.75 for a pure doublet), which makes CCSD(T) and B2GP-PLYP-D3(BJ) less sure.", "ωB97M-V": 0.79, "PBE0-D3(BJ)": 0.57, "r²SCAN-D4": 0.53, "B2GP-PLYP-D3(BJ)": 0.54, "CCSD(T)": 0.8}, {"member": "TiCl(NMe2)2", "note": "The singlet of TiCl(NMe2)2⁻ lies too close to its triplet to be sure of its spin.", "ωB97M-V": 0.62, "PBE0-D3(BJ)": 0.58, "r²SCAN-D4": 0.47, "B2GP-PLYP-D3(BJ)": 0.45}], "agreement": {"margin": 0.05, "all methods": {"on_each_member's_sign": {"agree": 3, "disagree": 0}, "on_each_pair's_order": {"agree": 2, "disagree": 0, "too_close_to_tell": 1}}, "PBE0-D3(BJ) against ωB97M-V": {"on_each_member's_sign": {"agree": 3, "disagree": 0}, "on_each_pair's_order": {"agree": 2, "disagree": 0, "too_close_to_tell": 1}, "mean_difference": -0.147, "mean_absolute_difference_as_percent_of_the_mean_size": 17.1, "mean_absolute_difference_in_changes_between_members_as_percent_of_their_mean_size": 33.3}, "r²SCAN-D4 against ωB97M-V": {"on_each_member's_sign": {"agree": 3, "disagree": 0}, "on_each_pair's_order": {"agree": 3, "disagree": 0}, "mean_difference": -0.23, "mean_absolute_difference_as_percent_of_the_mean_size": 26.8, "mean_absolute_difference_in_changes_between_members_as_percent_of_their_mean_size": 24.1}, "B2GP-PLYP-D3(BJ) against ωB97M-V": {"on_each_member's_sign": {"agree": 3, "disagree": 0}, "on_each_pair's_order": {"agree": 3, "disagree": 0}, "mean_difference": -0.15, "mean_absolute_difference_as_percent_of_the_mean_size": 17.5, "mean_absolute_difference_in_changes_between_members_as_percent_of_their_mean_size": 40.7}, "CCSD(T) against ωB97M-V": {"on_each_member's_sign": {"agree": 2, "disagree": 0}, "on_each_pair's_order": {"agree": 1, "disagree": 0}, "mean_difference": 0.07, "mean_absolute_difference_as_percent_of_the_mean_size": 7.2, "mean_absolute_difference_in_changes_between_members_as_percent_of_their_mean_size": 32.4}}}, {"quantity": "the peak of the total cross section for ionisation by electrons, in Å²", "methods_and_checks": ["The binary-encounter-Bethe (BEB) model, on PySCF's Hartree–Fock orbitals with its threshold moved to DFT's ionisation energy, or on G₀W₀'s levels from ωB97X-D3(BJ). Both have core potentials beyond Ne. On 1 measured peak cross section of a transition metal's compound, BEB on Hartree–Fock's levels is off by 0.30 Å² (2.0%), but that is too few to judge."], "members": [{"member": "TiCl", "BEB on Hartree–Fock's levels": 7.6, "BEB on G₀W₀'s levels": 8.77}, {"member": "TiCl(NMe2)", "BEB on Hartree–Fock's levels": 14.6, "BEB on G₀W₀'s levels": 16.6}, {"member": "TiCl(NMe2)2", "BEB on Hartree–Fock's levels": 21.8, "BEB on G₀W₀'s levels": 24.9}], "agreement": {"BEB on G₀W₀'s levels against BEB on Hartree–Fock's levels": {"on_each_member's_sign": {"agree": 3, "disagree": 0}, "on_each_pair's_order": {"agree": 3, "disagree": 0}, "mean_difference": 2.09, "mean_absolute_difference_as_percent_of_the_mean_size": 14.2, "mean_absolute_difference_in_changes_between_members_as_percent_of_their_mean_size": 13.6}}}, {"quantity": "the mean static electronic polarisability, in Å³", "methods_and_checks": ["ωB97M-V without its VV10 term, in PySCF, with all electrons in x2c-TZVPPall and diffuse functions. The polarisability is the electronic part alone, from the dipole in small static fields. The check that follows covers only the members that are marked as within it. On 16 measured polarisabilities (of hydrides, halides, three metallocenes and OsO4), ωB97M-V is off by a mean of 0.31 Å³ (3.6%), which passes the limit of 6% that was set beforehand, as do its trends."], "members": [{"member": "TiCl", "ωB97M-V": 15.5}, {"member": "TiCl(NMe2)", "ωB97M-V": 14.4}, {"member": "TiCl(NMe2)2", "ωB97M-V": 18.6}]}]}